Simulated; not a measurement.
{"step": "cyclo[CCCH2CHCCCHCH2]* → CCHCH2CCCH2CHC*", "face": "Rh(211)", "about": "Part of a network of reactions for the thermal atomic layer deposition of Rh on itself. The slab was cut from the crystal at rev-vdW-DF2's lattice (a = 3.811 Å), and is 8.4 Å thick, with its lowest 50% of atoms held. It has (111) terraces three atoms wide, between (100) steps. In rev-vdW-DF2's tests of this slab with Cl, CO and an adatom, a finer k-mesh than the energies' moved an energy of adsorption by up to 0.02 eV (1.3%), a wider cell (where the site was the same) by 0.006 eV (0.4%), and more held layers by 0.03 eV (1.7%), where the percentages are of those energies' mean size. The clean slab has no moment in rev-vdW-DF2, but r²SCAN+rVV10 has a magnetic state that is 2 meV an atom lower, which isn't used.", "method": "Plane-wave PAW DFT in our DFT code. rev-vdW-DF2 made the structures and vibrations, from starts that learned potentials proposed, and r²SCAN+rVV10, optB88-vdW and RPBE are single points on those structures. optB88-vdW is close kin to rev-vdW-DF2, so their agreement shows little, and RPBE has no dispersion, so it binds large fragments too weakly. A star marks what is adsorbed. Each fragment is alone in its cell on a clean face, where a film that grows is crowded and rough. Energies are electronic, with no zero-point energy unless they say so. The slab is Rh72, with its lowest 36 atoms held, in a cell of 1.07 nm² by 25 Å, with a dipole correction. Its k-mesh is 2×2 shifted for structures and 3×3 for energies, which are extrapolated from a Gaussian smearing of 0.2 eV. Each energy had a search for lower electronic states. rev-vdW-DF2's also tested for a magnet, and the other methods have spin only where it found one. Wavenumbers are with the slab held still, so by the reduced mass the stretch of a bond to one of its atoms is too low, by up to about half where that atom is much the lighter. Reactants and products are each at their lowest found, and apart, from runs that aren't among those timed here. Atoms count as bonded within 1.22 times the sum of their covalent radii plus 0.1 Å, and hollows of different stacking aren't told apart.", "search": "The learned potential PET-MAD began 18 scans and 40 guesses with the bonds half made, and refined the lowest, which it also tried at 24 other places. Another learned potential climbed from 32 copies of the lowest tops. DFT tried 1 of the lowest paths, and a lower one may exist. Moves between sites and conformers are taken to be faster than the step. One calculator jumped between all these structures, which is the likely cause of any warning on its trajectory's energy.", "known_errors": ["Against 15 barriers of small molecules on Ru, Rh, Ir and NiAl, derived from measurements (three are those of functionals that match molecular beams, one of them RPBE), the mean absolute error was 0.41 eV (46% of the mean size) in rev-vdW-DF2, 0.50 (55%) in r²SCAN+rVV10, 0.35 (39%) in optB88-vdW and 0.16 (18%) in RPBE. On average rev-vdW-DF2 put the 7 from the gas 0.56 eV (77%) too low, the 5 splittings on the surface 0.29 eV (31%) too low and the 3 recombinations 0.28 eV (22%) too high. In rev-vdW-DF2, 29 differences between them of over 0.2 eV (0.87 on average) were 58% off, and 86% had the right sign. So rev-vdW-DF2 missed our pass mark (0.2 eV and 25%, with differences under 50% off and 85% right in sign). RPBE met it. Trends between faces are barely tested. No measured case had a halogen, a precursor or a large ligand, or was on Mo or a silicide.", "A random 162 steps were searched again on PET-MAD alone, about three times as hard and from another seed. In rev-vdW-DF2 its top was over 0.1 eV lower (about 14% of a typical barrier) in 24, and that much higher in 11. Only 10 of the lower ones were converged saddles that lead to the products, and those were at most 0.5 eV lower.", "As a test of the program alone, VASP made r²SCAN+rVV10 single points on the same structures for 1099 steps of smaller fragments without spin. Its barriers differed from our DFT code's by a mean 0.004 eV (0.6% of their mean size), and by at most 0.03."], "outcome": "The top is a saddle that was converged on DFT's forces, with a negative curvature along its mode. DFT relaxations from its two sides gave the structures before and after it. Those could stop at 0.05 eV/Å, so either may be a shelf and no true minimum.", "top_above_the_reactants_eV": {"rev-vdW-DF2": 0.92, "r²SCAN+rVV10": 0.91, "optB88-vdW": 0.95, "RPBE": 0.92, "range": "0.04 eV, 4% of their mean size (0.04 eV without RPBE)"}, "reaction_energy_eV": {"rev-vdW-DF2": -0.37, "r²SCAN+rVV10": -0.47, "optB88-vdW": -0.29, "RPBE": -0.28, "range": "0.19 eV, 54% of their mean size (0.18 eV without RPBE)", "signs": "agree"}, "rates": {"about": "By transition-state theory, at kT/h over the highest in free energy of the top and the two sides, with no tunnelling, diffusion or count of equivalent paths. Where two fragments meet, a constant is per site, and is to be multiplied by both coverages. The adsorbate's atoms vibrate harmonically on a rigid slab, with imaginary modes and those under 50 cm⁻¹ raised to that, which understates the entropy of what is loosely bound.", "°C": [200, 300, 400], "forward": {"rev-vdW-DF2_zero_point_change_to_the_top_eV": -0.06, "rev-vdW-DF2_prefactor_over_the_top_at_300_°C_per_s": "1.5e+13", "log10_rate_constant_per_s": {"rev-vdW-DF2": [4.0, 5.6, 6.8], "r²SCAN+rVV10": [4.1, 5.7, 6.9], "optB88-vdW": [3.6, 5.4, 6.6], "RPBE": [3.9, 5.6, 6.8], "range": [0.5, 0.3, 0.3], "range_without_RPBE": [0.5, 0.3, 0.3]}}, "backward": {"rev-vdW-DF2_zero_point_change_to_the_top_eV": 0.02, "rev-vdW-DF2_prefactor_over_the_top_at_300_°C_per_s": "7.7e+12", "log10_rate_constant_per_s": {"rev-vdW-DF2": [-1.2, 1.3, 3.0], "r²SCAN+rVV10": [-2.1, 0.5, 2.4], "optB88-vdW": [-0.6, 1.8, 3.5], "RPBE": [-0.2, 2.1, 3.7], "range": [1.9, 1.6, 1.3], "range_without_RPBE": [1.5, 1.3, 1.1]}}}, "in_rev-vdW-DF2": {"apart": {"cyclo[CCCH2CHCCCHCH2]*": "C to 2 Rh (×4); C to 1 Rh (×2)", "CCHCH2CCCH2CHC*": "C to 3 Rh; C to 1 Rh (×2); C to 2 Rh (×2); C to 4 Rh"}, "along_the_path": {"before": {"eV_against_the_top_on_the_structures_mesh": -0.92, "parting_C1–C2_Å": 1.41, "bonded": "C to 2 Rh (×4); C to 1 Rh (×2)"}, "top": {"eV_against_the_top_on_the_structures_mesh": 0.0, "parting_C1–C2_Å": 1.94, "bonded": "C to 3 Rh (×2); C to 1 Rh (×2); C to 2 Rh (×2)"}, "after": {"eV_against_the_top_on_the_structures_mesh": -0.92, "parting_C1–C2_Å": 2.83, "bonded": "C to 3 Rh (×2); C to 1 Rh (×2); C to 2 Rh (×2)"}}, "at_the_top": {"bonds_to_the_slab_Å": {"C1–Rh(s)": [1.98, 2.02, 2.38], "C2–Rh(s)": [1.98, 2.02, 2.38], "C3–Rh(s)": [2.27], "C8–Rh(s)": [2.08, 2.09], "C9–Rh(s)": [2.08, 2.09], "C13–Rh(s)": [2.26]}, "own_bonds_Å": {"C2–C3": 1.42, "C3–C5": 1.52, "C5–C8": 1.52, "C8–C9": 1.44, "C9–C10": 1.52, "C1–C13": 1.42, "C10–C13": 1.52}, "bader_charge_e": -0.78, "bader_charges_e": {"C1": -0.26, "C2": -0.26, "C3": -0.07, "C5": 0.05, "C8": -0.2, "C9": -0.2, "C10": 0.05, "C13": -0.07}, "work_function_eV": {"clean": 5.15, "with_it": 4.53}, "d_band_centre_of_the_bonded_atoms_when_clean_eV": -1.75, "largest_move_of_a_slab_atom_Å": 0.16, "wavenumbers_cm-1": "555i 154 190 254 262 281 289 318 351 372 438 443 490 545 616 627 672 762 786 795 877 886 932 946 1027 1124 1147 1153 1168 1208 1214 1264 1333 1336 1384 1405 2868 2872 2924 2924 2990 2991", "structure_Å": "C1 0.00 0.00 0.97; C2 -1.50 1.22 0.97; C3 -2.80 1.08 1.50; H4 -3.15 1.87 2.18; C5 -3.48 -0.27 1.74; H6 -4.56 -0.07 1.82; H7 -3.16 -0.67 2.72; C8 -3.23 -1.29 0.64; C9 -2.12 -2.20 0.64; C10 -1.07 -2.24 1.74; H11 -0.66 -3.26 1.82; H12 -1.52 -2.01 2.72; C13 0.12 -1.31 1.50; H14 0.96 -1.49 2.18; Rh(s) -1.03 0.27 -0.75; Rh(s) 1.03 -1.51 -0.56; Rh(s) 1.39 1.07 0.05; Rh(s) -3.18 1.93 -0.56; Rh(s) -0.73 2.80 0.05; Rh(s) -3.48 -0.61 -1.31; Rh(s) -4.90 -2.35 0.01; Rh(s) -1.40 -2.31 -1.31; Rh(s) -2.83 -4.05 0.01"}}, "run_times": ["a search for a fragment's poses with the learned potential PET-MAD (86 atoms): 502 s on 16 vCPUs (AMD EPYC).", "a search for a step's saddles with the learned potential PET-MAD (86 atoms): 565 s on 16 vCPUs (Intel Xeon).", "rev-vdW-DF2 search for a saddle and its ends in our DFT code, with the learned potential PET-MAD choosing the steps (86 atoms): 477 s on 16 vCPUs (AMD EPYC).", "rev-vdW-DF2 relaxation of a slab in our DFT code (72 atoms): 34 s on 16 vCPUs (AMD EPYC).", "rev-vdW-DF2 single point on a slab in our DFT code, with a search for lower electronic states, 3 runs (72 to 86 atoms): 25 to 663 s each on 16 vCPUs (AMD EPYC, Intel Xeon).", "r²SCAN+rVV10 single point on a slab in our DFT code, with a search for lower electronic states, 2 runs (72 to 86 atoms): 122 to 179 s each on 16 vCPUs (AMD EPYC).", "optB88-vdW single point on a slab in our DFT code, with a search for lower electronic states, 2 runs (72 to 86 atoms): 38 to 66 s each on 16 vCPUs (AMD EPYC).", "RPBE single point on a slab in our DFT code, with a search for lower electronic states, 2 runs (72 to 86 atoms): 29 to 121 s each on 16 vCPUs (AMD EPYC, Intel Xeon).", "searches for saddles and their ends with a learned potential, and not DFT (86 atoms): 16 s on one shared H100.", "rev-vdW-DF2 force constants of an adsorbate by finite differences in our DFT code, 3 runs (86 atoms): 533 to 1,211 s each on 16 vCPUs (AMD EPYC, Intel Xeon)."]}